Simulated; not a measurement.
{"formula": "Ba3InP", "space_group": "C2/m", "property": "magnetic moments under pressure", "method": {"name": "r²SCAN+rVV10, from cells of slightly less and more volume with the shape and atoms relaxed, at 0 K", "program": "dft", "known_error": "In our tests of r²SCAN on three strongly magnetic metals, the net moment's fall with pressure was within 12% of the measured one in two of them, but three times too small in YFe₂, and in 29 crystals whose d ln m/d ln V was 1 or more, another meta-GGA found no magnetic order in half, and typically differed by a factor of two in the rest."}, "caution": "Some of these results are doubtful; see the notes after them.", "structure": {"cell": {"a": 14.352, "b": 6.311, "c": 9.628, "beta": 108.86}, "sites": [["Ba", "4i", 0.0853, 0, 0.2344], ["Ba", "4i", 0.1881, 0, 0.6555], ["Ba", "4i", 0.3679, 0, 0.1104], ["In", "4i", 0.4085, 0, 0.534], ["P", "4i", 0.1388, 0, 0.9512]], "relaxed_in": "r²SCAN+rVV10", "starting_structure": "a calculated one from the Alexandria database"}, "values": {"log_moment_slope_with_log_volume": 0.97, "hydrostatic_bulk_modulus_GPa": 14.5}, "ground_state": {"method": "r²SCAN+rVV10", "program": "dft", "energy_above_hull_meV_per_atom": 65, "magnetic_order": "ferromagnetic", "kind_of_order_is_decided_in_this_method": false}, "notes_on_the_results": {"notes": ["With 2% less and more volume (steps of 0.02 in ln V), and the shape and atoms relaxed, in the same magnetic order, the pressure changes by +0.29 and −0.29 GPa, which is a bulk modulus of 14.5 GPa. Each 1% of volume changes a by 0.23%, b by 0.31% and c by 0.20%, and the angles too.", "The integral of the spin density's size, which is 0.08 μB per atom, changes by −1.90% when squeezed and by +1.99% when stretched, so d ln m/d ln V is 0.97. The net moment changes by −0.004 and +0.003 μB per formula unit.", "Its elastic constants give a hydrostatic bulk modulus of 13.6 GPa instead, so the modulus and any slopes are rough.", "The remaining notes are on the crystal's structure and ground state.", "The magnetic order is undecided, since no order with opposed spins was tried. DFT often gives a metal weak moments that the real one lacks, so this one's may not be real."]}, "run_times": {"this_property": ["r²SCAN+rVV10 relaxation in a fixed cell, 9 runs (10 atoms, 240 k-points, spin-polarised): from 91 s (3 steps) to 4.7 min (4 steps) on 16 vCPUs, summing to 21 min."]}}